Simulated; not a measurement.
{"formula": "ZnAl2O4", "space_group": "Fd-3m", "property": "shifts of the vibrations at Γ with pressure", "method": {"name": "harmonic modes at Γ, from force constants by perturbation theory in r²SCAN, in cells with 2% less and more volume, with the shape and atoms relaxed", "program": "The DFT code, with our own scripts for the modes and their slopes", "known_error": "In our tests on 14 insulators without moments, half of 62 measured slopes, all under 10 cm⁻¹ per GPa, were met within 0.4, and nine in ten within 1.1."}, "notes": ["A Grüneisen parameter is −d ln ν/d ln V, and a slope is that times the frequency over the bulk modulus, both at zero pressure and 0 K.", "Polar modes are taken at their transverse frequencies.", "In our tests, two codes' Grüneisen parameters differed by up to 0.15 for lines above 170 cm⁻¹, and mostly by up to 0.4 for those from 90 to 150, and none under 90 was compared.", "The remaining notes are on the crystal's structure and ground state.", "The gap in r²SCAN is typically 20 to 30% too narrow, by our tests."], "values": {"highest_mode_slope_cm-1_per_GPa": 4.5, "highest_mode_gruneisen_parameter": 1.23, "least_gruneisen_parameter_of_modes_from_50_cm-1": 0.22, "modes": [{"frequency_cm-1": 193, "symmetry": "T2g", "allowed_in": "Raman", "gruneisen_parameter": 0.99, "slope_cm-1_per_GPa": 0.9, "kinetic_energy_and_motion": "Zn 94%"}, {"frequency_cm-1": 220, "symmetry": "T1u", "allowed_in": "infrared", "gruneisen_parameter": 0.88, "slope_cm-1_per_GPa": 0.9, "kinetic_energy_and_motion": "Zn 56%, O 22%, Al 22%"}, {"frequency_cm-1": 257, "symmetry": "T2u", "allowed_in": "neither Raman nor infrared", "gruneisen_parameter": 0.22, "slope_cm-1_per_GPa": 0.3, "kinetic_energy_and_motion": "Al 80%, O 20%"}, {"frequency_cm-1": 422, "symmetry": "Eg", "allowed_in": "Raman", "gruneisen_parameter": 1.26, "slope_cm-1_per_GPa": 2.5, "kinetic_energy_and_motion": "O 100%"}, {"frequency_cm-1": 483, "symmetry": "T1u", "allowed_in": "infrared", "gruneisen_parameter": 1.9, "slope_cm-1_per_GPa": 4.3, "kinetic_energy_and_motion": "Al 62%, O 35%; stretches Al–O"}, {"frequency_cm-1": 507, "symmetry": "T2g", "allowed_in": "Raman", "gruneisen_parameter": 1.73, "slope_cm-1_per_GPa": 4.1, "kinetic_energy_and_motion": "O 95%; stretches Zn–O and Al–O"}, {"frequency_cm-1": 549, "symmetry": "T1u", "allowed_in": "infrared", "gruneisen_parameter": 1.05, "slope_cm-1_per_GPa": 2.7, "kinetic_energy_and_motion": "O 51%, Al 44%"}, {"frequency_cm-1": 657, "symmetry": "T1u", "allowed_in": "infrared", "gruneisen_parameter": 1.51, "slope_cm-1_per_GPa": 4.7, "kinetic_energy_and_motion": "O 57%, Al 43%; stretches Al–O"}, {"frequency_cm-1": 660, "symmetry": "T2g", "allowed_in": "Raman", "gruneisen_parameter": 1.2, "slope_cm-1_per_GPa": 3.7, "kinetic_energy_and_motion": "O 99%"}, {"frequency_cm-1": 781, "symmetry": "A1g", "allowed_in": "Raman", "gruneisen_parameter": 1.23, "slope_cm-1_per_GPa": 4.5, "kinetic_energy_and_motion": "O 100%; stretches Zn–O and Al–O"}], "other_modes_as_cm-1_and_gruneisen_parameter": [[361, 1.58], [397, 1.39], [470, 1.89], [604, 1.08], [671, 1.05], [769, 1.28]], "bulk_modulus_GPa": 213}, "measured": ["The measured highest Raman-active phonon that isn't an LO mode is 758 cm⁻¹, by Raman scattering, on a single crystal (quoted by Mohaček-Grošev et al., Journal of Alloys and Compounds, 2017).", "A measured frequency includes anharmonicity, which a harmonic one leaves out, and a mode that the measurement doesn't see can lie higher.", "Measured: bulk modulus 211 GPa (polycrystal).", "Measured: bulk modulus 207 GPa (spinel, single crystal, 298 K, adiabatic, Brillouin scattering).", "Measured: bulk modulus 208.5 GPa (gahnite, adiabatic, Brillouin scattering)."], "structure": {"origin_choice": 2, "cell": {"a": 8.079}, "sites": [["Zn", "8a", 0.125, 0.125, 0.125], ["Al", "16d", 0.5, 0.5, 0.5], ["O", "32e", 0.2641, 0.2641, 0.2641]], "relaxed_in": "r²SCAN", "starting_structure": "a measured one from the Crystallography Open Database"}, "ground_state": {"method": "r²SCAN", "program": "dft", "energy_above_hull_meV_per_atom": 0, "magnetic_order": "none"}, "notes_on_the_results": {"notes": ["A separate calculation of its harmonic spectrum, by frozen waves, found no imaginary mode at its own wavevectors."]}, "run_times": {"this_property": ["r²SCAN relaxation in a fixed cell, 3 runs (14 atoms, 7×7×7 k-mesh): from 13 s (1 step) to 23 s (3 steps) on 4 vCPUs, summing to 55 s.", "r²SCAN DFPT Γ-point phonons with their ground state, 3 runs (14 atoms, 4×4×4 k-mesh): 38 s to 2.0 min each on 4 vCPUs (AMD EPYC), summing to 4.7 min.", "Together these used 22 vCPU-minutes."]}}